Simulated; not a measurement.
{"formula": "Ag2InBSe4", "space_group": "I-4", "property": "point defect", "of": {"defect": "B vacancy"}, "method": {"name": "r²SCAN supercell at one k-point, searched from several starting structures in PBEsol, corrected for its size, and set against HSE06's band edges", "program": "VASP 6.6.1, with our DFT code for the band edges and the permittivity, and pydefect 0.10.1 for the correction"}, "notes": ["At a charge of −1 or above, the vacancy's holes can bond the anions around it in many ways. So further starting structures brought those anions together, or moved one towards the empty site. The most promising new structures, if any, were also relaxed in r²SCAN, and count where it finds them clearly lower. A still lower one isn't ruled out.", "The remaining notes are on the crystal's structure and ground state.", "r²SCAN puts Cu's and Ag's filled d levels too high, so such a compound's gap is typically 0.6 to 1.1 eV too narrow, and can close."], "caution": "Some of these results are doubtful; see the notes after them.", "values": {"host_band_gap_eV": 1.51, "stable_charges": [1, 0, -1, -2, -3], "further_charges_may_be_stable": true, "transition_levels": [{"charges": "+1/0", "above_valence_band_eV": 0.12, "below_conduction_band_eV": 1.39}, {"charges": "0/-1", "above_valence_band_eV": null, "below_conduction_band_eV": null}, {"charges": "-1/-2", "above_valence_band_eV": null, "below_conduction_band_eV": null}, {"charges": "-2/-3", "above_valence_band_eV": null, "below_conduction_band_eV": null}], "formation_energy_with_fermi_level_at_valence_band_top_eV": {"+1": 1.88, "0": 2.0, "-1": null, "-2": null, "-3": 4.39}, "formation_energy_with_fermi_level_in_mid_gap_eV": null, "growth_for_these_energies": {"favours_the_defect": "most", "chemical_potentials_from_elements_at_0_K_eV": {"B": -0.37}, "in_equilibrium_with": ["the phases into which the crystal would decompose, in its place", "solid BSe from our own calculations", "solid BSe₂ from the Materials Project"]}, "unpaired_electrons": {"+1": 0, "0": 1, "-1": 2, "-2": 1, "-3": 0}}, "structure": {"cell": {"a": 5.929, "c": 10.691}, "sites": [["Ag", "2a", 0, 0, 0], ["Ag", "2c", 0, 0.5, 0.25], ["In", "2b", 0, 0, 0.5], ["B", "2d", 0, 0.5, 0.75], ["Se", "8g", 0.2073, 0.2938, 0.8573]], "relaxed_in": "r²SCAN", "starting_structure": "a calculated one, made by putting other elements into a structure from the Materials Project or the Crystallography Open Database and relaxing it with the learned potential PET-OMat"}, "ground_state": {"method": "r²SCAN", "program": "our DFT code", "energy_above_hull_meV_per_atom": 32, "magnetic_order": "none"}, "notes_on_the_results": {"notes": ["Charges from +1 to −3 were calculated, in a supercell of 48 atoms whose images lie 10.8 Å apart. There, at one mean-value k-point, away from Γ, VASP relaxed 25 defect structures with PBEsol, and then, with r²SCAN, the best at each charge that the defect held. A relaxation stops, often at its first step in the second functional, once it is predicted to gain under 4 meV more in the first or 8 meV in the second, and that gain is counted. One that runs out of steps may have up to 50 meV left. The size correction (after Kumagai and Oba) uses a static permittivity taken as 10.8 to 11.5 by axis. In our DFT code's perturbation theory with r²SCAN a polar vibration is too near zero in frequency to fix the permittivity, and that vibration is taken as real and very soft.", "Aligned by the mean electrostatic potential, HSE06's valence-band top lies 0.39 eV below r²SCAN's, and its conduction-band bottom 0.20 eV above r²SCAN's, whose gap is 0.92 eV with the supercell's settings. Unless it is said below, a deep level stays put while those edges move, so its depth changes by that edge's shift.", "At a charge of 0 the hole has a wide orbital made of the band's own states, so that hole's energy is counted from the valence-band top, and moves with it from r²SCAN to HSE06. It isn't clear whether one of its orbitals shifts with a band edge from r²SCAN to HSE06, which leaves its acceptor level (between 0.15 and 0.73 eV above the valence-band top), its formation energy, its level (−1/−2) and its level (−2/−3) unsettled.", "At a charge of −3, its 4 nearest Se (at first 2.08 Å away) move about 0.05 Å outwards. At a charge of −2, with one unpaired electron and 37% of the atoms' spin on three Se and one Ag, its 4 nearest Se (at first 2.08 Å away) move about 0.05 Å outwards. At a charge of −1, with two unpaired electrons and 34% of the atoms' spin on four Se, its 4 nearest Se (at first 2.08 Å away) move about 0.05 Å outwards. At a charge of 0, with one unpaired electron and 48% of the atoms' spin on three Se and two Ag, its 4 nearest Se (at first 2.08 Å away) move by up to 0.1 Å outwards and 0.3 Å inwards, and two Se have formed a bond of 2.45 Å. At a charge of +1, one Se atom nearby moves 1.4 Å towards the site, and then has 2 Se at 2.40 to 2.43 Å and 1 In at 2.86 Å.", "These energies put the crystal 32 meV per atom above its competing phases of other formulas, so it is taken as level with them, which narrows the chemical potentials' range or fixes them.", "At a charge of −2 the defect can capture a hole from the valence-band top, which frees 0.91 eV. Its luminescence isn't settled, since its level (−1/−2) turns on whether one of its orbitals moves with a band edge, which is in doubt, so these numbers are only for information. The atoms then move, by 2.4 amu^½ Å in mass-weighted distance, and give 0.10 eV to phonons, so the emission peaks at 0.82 eV. Of that relaxation, 0.05 eV is the correction for the cell's size, mostly for the ions' polarisation beyond it. The motion and its forces are only those within the cell. They relax too little within the cell for the phonons' energy to be told from noise, but by a classical estimate the band is 0.17 eV wide at half its height at 300 K. As it came, that energy is 21 meV, for a Huang–Rhys factor of 4.8, which is only for information. The two states' parabolas cross 1.7 eV up, which is the classical barrier to capture without light. Any error in HSE06's gap passes into these energies.", "These numbers aren't settled, and are only for information. With the Fermi level at the valence-band top, the formation energy came out at 2.15 eV at a charge of −1 and 3.07 eV at −2. Counted from the valence-band top, the runs put the level (0/−1) at 0.15 eV, the level (−1/−2) at 0.92 eV and the level (−2/−3) at 1.33 eV. In mid-gap the formation energy came out at 1.40 eV.", "With the Fermi level less than 0.05 eV below the conduction-band bottom its energy is below zero, so it would form until it had pushed the Fermi level back.", "The size correction reaches 1.7 eV, so the energy at a charge of −3 is less sure. Each charge's spin was chosen at a k-point that splits degenerate levels, and in PBEsol unless another came close there, so a higher one may be the true one. Only the nearest neighbours are listed, so longer bonds may be left out."], "on_the_method": {"known_error": "This sort of defect wasn't checked systematically, but donors' levels deeper than 0.1 eV were 0.4 eV from measured ones on average, and anion vacancies' 0.6 eV; formation energies were 0.5 eV off for Schottky and Frenkel pairs, nearly all in halides, and a like calculation of neutral oxygen vacancies was 0.8 eV off."}}, "run_times": {"this_property": ["Our DFT code, r²SCAN single point (8 atoms, 4×4×4 k-mesh): 5 s on 4 vCPUs (AMD EPYC).", "Our DFT code, HSE06 single point with band energies (8 atoms, 75 k-points, bands at 1 k-point): 52 s on 16 vCPUs (AMD EPYC).", "Our DFT code, r²SCAN single point with band energies (8 atoms, 5×5×5 k-mesh, bands at 4 k-points): 7 s on 4 vCPUs (AMD EPYC).", "Our DFT code, r²SCAN DFPT Γ-point phonons, permittivity and Born charges with their ground state (8 atoms, 128 k-points, 432-point k-mesh for the density and further k-points of its own for the field's response): 98 s on 16 vCPUs (AMD EPYC).", "pydefect, finite-size charge corrections, 33 runs: 2 to 4 s each on 4 vCPUs (AMD EPYC), summing to 77 s.", "Its runs, timed or not, include those on the perfect crystal, and any on an element, but not those behind its hull of competing phases."]}}